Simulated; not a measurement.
{"formula": "Sr(BF4)Br", "space_group": "Pmn2_1", "property": "relaxed structure and formation energy", "method": {"name": "r²SCAN", "program": "dft", "known_error": "On oxides and halides in our tests, it missed measured formation enthalpies by 0.07 eV per atom and volumes by 1% on average. Its competing phases and elements may have used any of our builds. Put on one zero, their energies agreed within 0.13 meV per atom in nine of ten, but about one magnetic run in fifty ended in another state."}, "notes": ["The hull is built from a list of measured and predicted phases of these elements, in the same method. Most of those were relaxed by a learned potential and then loosely by DFT, which in a few left the potential's cell as it was.", "A label such as F1 counts that element's sites, in the structure's order.", "Our list of phases has no other structure of this formula, so none was compared.", "The gap of a halide in r²SCAN is typically 25 to 35% too narrow, by our tests."], "caution": "Some of these results are doubtful; see the notes after them.", "values": {"formation_energy_eV_per_atom": -3.239, "energy_above_hull_meV_per_atom": 14, "cohesive_energy_eV_per_atom": 5.07, "band_gap_eV": 5.54, "gap_is_direct": false, "least_direct_gap_eV": 5.62, "density_g_per_cm3": 3.9, "volume_Å3_per_atom": 15.48, "magnetic_order": "none", "dimensions_of_bonding": 3, "is_polar": true, "nearest_neighbours_Å": {"B–F": 1.39, "Sr–F": 2.49, "Sr–Br": 3.1}, "neighbours": {"Sr": "7 F at 2.49 to 3.05 Å and 4 Br (2 at 3.10, 1 at 3.15 and 1 at 3.18 Å)", "B": "4 F (1 at 1.39, 1 at 1.40 and 2 at 1.42 Å)", "Br": "4 Sr (2 at 3.10, 1 at 3.15 and 1 at 3.18 Å)", "F1": "1 B at 1.40 Å and 1 Sr at 2.49 Å", "F2": "1 B at 1.39 Å and 2 Sr at 3.05 Å", "F3": "1 B at 1.42 Å and 2 Sr at 2.70 and 2.92 Å"}, "lowest_mixture_of_other_formulas": [{"formula": "Sr(BF4)2", "space_group": "Pbca", "share_of_atoms": 0.786, "formation_energy_eV_per_atom": -3.481}, {"formula": "SrBr2", "space_group": "Pnma", "share_of_atoms": 0.214, "formation_energy_eV_per_atom": -2.42, "structure_is_from": "the Materials Project"}], "energy_above_that_mixture_meV_per_atom": 14}, "structure": {"cell": {"a": 5.248, "b": 9.154, "c": 4.51}, "sites": [["Sr", "2a", 0, 0.212, 0], ["B", "2a", 0, 0.626, -0.0702], ["Br", "2a", 0, 0.9691, 0.5042], ["F", "2a", 0, 0.4829, 0.0365], ["F", "2a", 0, 0.6284, 0.6218], ["F", "4b", 0.222, 0.6985, 0.0305]], "relaxed_in": "r²SCAN", "before_relaxation": {"source": "a calculated one, made by putting other elements into a structure from the Materials Project or the Crystallography Open Database and relaxing it with the learned potential PET-OMat", "space_group": "Pmn2_1", "cell": {"a": 5.43, "b": 9.065, "c": 5.171}, "sites": [["Sr", "2a", 0, 0.1989, 0], ["B", "2a", 0, 0.6211, 0.0668], ["Br", "2a", 0, 0.998, 0.4995], ["F", "2a", 0, 0.4654, 0.1029], ["F", "2a", 0, 0.6593, 0.8048], ["F", "4b", 0.214, 0.6797, 0.1884]]}}, "notes_on_the_results": {"notes": ["DFT reaches this structure both by itself and after a learned potential has taken the relaxation's first steps. No distortion of lower symmetry was looked for, except any that an order of spins or orbitals brings, so the crystal may be unstable against one.", "The crystal's relaxation moved far from the starting structure.", "Through its 4 Br and 7 F, Sr shares faces with 2 Sr, edges with 6 Sr and 2 B, and corners with 3 B. Through its 4 F, B shares edges with 2 Sr, and corners with 3 Sr.", "The formation energy is relative to fcc Sr (ferromagnetic in r²SCAN, unlike the real metal; the moments lower that metal by about 8 meV per Sr atom), α-rhombohedral B, solid Br₂ and F₂ molecules.", "No moments survive from a start with parallel spins.", "The band gap is indirect, from the zone-boundary point k = (0.5, 0.5, 0.5) to Γ. The least direct gap lies at Γ. Here k is in the reciprocal axes of the conventional cell."]}, "run_times": {"relaxation_and_ground_state": ["The learned potential PET-MAD, first guess at the structure, which DFT may not use (14 atoms): 15 s on 4 vCPUs (Intel Xeon).", "r²SCAN single point, 3 runs (14 atoms): from 9 s (180 k-points) to 24 s (48 k-points, spin-polarised) on 4 vCPUs, summing to 49 s.", "r²SCAN relaxation, 3 runs (14 atoms): from 5 s (36 k-points, 2 steps) to 20 s (48 k-points, 6 steps) on 4 vCPUs (AMD EPYC), summing to 39 s.", "r²SCAN single point with band energies (14 atoms, 48 k-points, bands at 87 k-points): 6 s on 16 vCPUs (AMD EPYC).", "r²SCAN single point with band energies, 5 runs (14 atoms, 48 k-points): from 6 s (bands at 7 k-points) to 18 s (bands at 31 k-points) on 4 vCPUs, summing to 55 s.", "Together these used 12 vCPU-minutes."]}}